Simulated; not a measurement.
{"formula": "Y2Cu5Zn5", "space_group": "Pmmm", "property": "optical response and colour of a metal", "method": {"name": "r²SCAN", "program": "dft", "known_error": "In our tests on 21 metals, its reflectance near 633 nm missed the measured one by 4 percentage points in the median, but by 19 to 28 in copper, TiN and AuAl₂, and in an earlier test by 38 in VN."}, "notes": ["The spectrum is that of independent particles, without local fields or spin–orbit coupling. The free electrons' damping isn't calculated, but taken as 0.1 eV. The transitions between bands are smeared by 0.1 eV, and their lifetimes, which would smooth peaks and dips, are left out.", "A reflectance is a flat surface's at normal incidence, and the colour is that of its mirror reflection in daylight. They and ε are means over polarisations. The film is free-standing and has that mean ε, and the sunlight is AM1.5G. The sphere is far smaller than the wavelength, and a value for a range is a mean over photon energy. The dip is the lowest clear local minimum from 390 to 750 nm, and its place is only rough.", "r²SCAN puts the filled d bands of Cu too high, so any transitions from them begin too low, in a true metal by some tenths of an eV.", "The lowest plasmon is taken as the first energy at which ε₁ rises through zero with an ε₂ under 2, or under 5 if that zero is sharp. The strongest peak of energy loss can lie far higher. Over 8 eV ε₁ often grazes zero, so the plasmon can be many eV wide, and another zero could have counted. Its energy hasn't been tested against measurement."], "structure": {"cell": {"a": 4.131, "b": 5.107, "c": 8.795}, "sites": [["Y", "1a", 0, 0, 0], ["Y", "1g", 0, 0.5, 0.5], ["Cu", "1d", 0.5, 0, 0.5], ["Cu", "2q", 0, 0, 0.3366], ["Cu", "2r", 0, 0.5, 0.1657], ["Zn", "1f", 0.5, 0.5, 0], ["Zn", "4v", 0.5, 0.2493, 0.2542]], "relaxed_in": "r²SCAN", "starting_structure": "a guess, made by putting other elements into another crystal's structure, and relaxing or resizing it with learned potentials"}, "values": {"unscreened_plasma_energy_of_free_electrons_eV": 5.56, "least_unscreened_plasma_energy_over_polarisations_eV": 5.11, "polarisation_of_plasmon_and_onset": "along a", "lowest_plasmon_eV": 12.71, "interband_onset_eV": null, "reflectance_percent": {"450 nm": 38, "550 nm": 66, "633 nm": 76, "650 nm": 77}, "permittivity_at_633_nm": {"ε1": -13, "ε2": 8.1}, "dip_in_reflectance": {"wavelength_nm": 410, "reflectance_percent": 34}, "interband_ε2": {"0.5 eV": 110, "0.75 eV": 51, "1 eV": 23, "1.25 eV": 19, "1.5 eV": 15, "2 eV": 7.2, "3 eV": 7.0, "5 eV": 7.9}, "plasmonic_quality_−ε1/ε2_at_633_nm": 1.6, "colour_CIELAB": {"L*": 84, "a*": 3, "b*": 26, "C*": 26}, "sunlight_absorbed_by_an_opaque_piece_percent": 29, "daylight_through_a_10_nm_film_percent": 49, "width_of_hyperbolic_range_eV": 0.0, "absorption_of_a_small_sphere_in_water_um2_per_um3": {"400 to 700 nm": 31, "700 to 1350 nm": 3.4}, "mean_interband_ε2_from_800_to_2500_nm": 37}, "ground_state": {"method": "r²SCAN", "program": "dft", "energy_above_hull_meV_per_atom": 0, "magnetic_order": "none"}, "notes_on_the_results": {"notes": ["The free electrons' plasma energy is 5.56 eV (6.3 along a, 5.2 along b and 5.1 along c). The plasmon is given for light polarised along a, where the crystal conducts best. That polarisation's ε₁ first rises through zero at 2.95 eV, but with an ε₂ of 5.2 that is too damped to count as a plasmon. The lowest zero that is sharp, or has little loss, is the plasmon at 12.71 eV.", "Up to 8 eV, the mean ε₂ of the transitions between bands has a local peak of 12 at 4.0 eV. For light polarised along a, the ε₂ of the transitions between bands is already over 1 at 0.3 eV, the lowest energy that is looked at, so no onset is given. A clear window, in which it stays under 1 just above the plasmon, is looked for only where the plasmon lies under 5 eV.", "At 633 nm, depending on the polarisation, it reflects 81% along a, 74% along b and 74% along c, a contrast of 7 points.", "Between 0.5 and 5 eV, a small sphere of it in water absorbs with its most prominent peak at 2.42 eV, where its cross-section for each volume is 45 μm² per μm³ and ε is −4.6 + 4.6i for the polarisation that absorbs most. By 5 eV that cross-section has risen further, to 69. The sphere's plasmon needs ε₁ near −3.5 and a small ε₂.", "From 3.89 eV to 4.31 eV, ε₁ is negative for one polarisation and positive for another, and that is the widest of several such stretches. But to count as hyperbolic it has to be larger in size than ε₂ in both, and no such range is 0.05 eV wide. Within that stretch it comes nearest at 4.04 eV, where ε is 1.6 + 10i along a, −1.9 + 13i along b and −1.7 + 12i along c."]}, "run_times": {"this_property": ["r²SCAN single point with independent-particle optics (12 atoms, 336 k-points, 168-point k-mesh for the optics, 159 bands, k·p interpolation between the k-points): 2.4 min on 4 vCPUs (AMD EPYC)."]}}